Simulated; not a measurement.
{"material": "amorphous Zn₄₈In₃₉Sn₁₃ oxide", "nominal_atomic_percent": {"In": 16.77, "O": 56.99, "Sn": 5.59, "Zn": 20.65}, "how_its_cells_were_made": "The learned potential PET-MAD-S 1.6 cooled 6 melts of about 100 atoms (starting temperature 2800 to 3100 K) at 61 to 68 K/ps, with its pressure corrected to DFT's, to 45% of their starting temperature, and then to 300 K in a few ps. VASP, in r²SCAN+rVV10 without spin, then relaxed each glass's atoms and volume at 0 K. Springs kept the hot anions from pairing. So fast a quench leaves more disorder than a real glass has, and the composition may really crystallise or unmix.", "cell": "Number 3 of 6. One cell's values scatter about the glass's.", "atoms_in_the_cell": {"In": 16, "O": 57, "Sn": 6, "Zn": 21}, "structure": {"method": "A learned potential's quench, last relaxed in r²SCAN+rVV10 by our DFT code.", "cubic_cell_side_angstrom": 10.742, "positions_angstrom": {"In": [[7.08, 1.03, 7.53], [10.29, 2.76, 9.33], [7.58, 4.24, 2.5], [2.44, 7.59, 1.2], [5.57, 8.44, 2.02], [1.46, 10.57, 8.93], [7.65, 7.22, 5.2], [3.41, 8.01, 9.14], [1.52, 5.3, 8.68], [9.99, 2.0, 1.79], [1.71, 2.05, 6.6], [9.09, 5.89, 7.96], [7.14, 3.26, 10.14], [2.16, 4.89, 3.54], [10.46, 6.95, 3.2], [3.97, 2.57, 8.98]], "O": [[0.54, 5.71, 4.72], [7.51, 8.33, 1.27], [3.08, 6.24, 5.13], [3.56, 8.41, 2.78], [8.44, 1.79, 9.09], [4.92, 9.37, 8.54], [9.15, 5.64, 2.27], [4.25, 9.32, 5.29], [6.97, 9.87, 6.47], [8.56, 5.42, 5.8], [6.46, 2.63, 1.35], [7.91, 2.27, 6.08], [2.55, 3.69, 7.77], [9.13, 3.43, 0.39], [9.93, 0.23, 3.46], [10.43, 4.26, 7.81], [1.75, 6.98, 10.04], [2.29, 9.05, 7.67], [3.58, 4.52, 1.86], [7.54, 9.97, 9.04], [0.17, 2.69, 5.32], [6.51, 7.0, 9.28], [2.98, 3.38, 4.97], [4.39, 7.34, 0.42], [10.44, 8.7, 1.76], [8.77, 2.69, 3.33], [9.69, 10.74, 6.15], [0.9, 4.17, 10.34], [6.87, 10.21, 3.27], [3.38, 2.07, 0.24], [3.68, 6.16, 8.12], [5.95, 6.97, 6.62], [8.45, 0.38, 1.19], [4.35, 1.68, 3.26], [5.32, 1.18, 6.02], [5.25, 10.35, 0.98], [9.47, 6.42, 10.01], [3.09, 0.98, 7.97], [0.44, 6.81, 7.62], [2.35, 9.59, 10.68], [6.78, 5.2, 0.81], [5.03, 4.26, 9.73], [1.19, 8.47, 4.54], [6.12, 7.35, 3.8], [7.44, 4.54, 8.3], [8.51, 7.82, 7.21], [9.08, 8.31, 4.11], [1.14, 3.04, 2.53], [5.24, 4.05, 6.7], [0.45, 1.39, 8.1], [6.28, 4.02, 4.18], [5.83, 1.62, 9.15], [10.32, 9.57, 9.22], [2.15, 0.06, 2.45], [0.21, 1.04, 0.19], [1.27, 6.15, 2.06], [2.11, 0.57, 5.11]], "Sn": [[4.92, 2.74, 4.88], [8.66, 9.52, 2.43], [2.7, 9.7, 4.06], [6.66, 8.49, 7.93], [9.33, 1.57, 4.92], [5.63, 5.5, 8.21]], "Zn": [[9.02, 0.12, 10.09], [3.82, 10.21, 7.0], [5.82, 10.54, 9.93], [0.75, 10.18, 1.17], [4.64, 7.31, 5.02], [10.31, 4.45, 5.78], [6.57, 0.83, 1.9], [7.21, 4.07, 6.04], [3.42, 0.23, 0.94], [4.59, 2.84, 1.7], [10.49, 9.62, 4.88], [0.06, 7.76, 9.49], [9.34, 9.57, 7.57], [10.2, 5.15, 0.68], [4.86, 5.45, 0.63], [2.21, 1.8, 3.54], [5.95, 10.37, 4.92], [2.1, 3.43, 0.87], [1.45, 7.13, 6.0], [3.42, 4.87, 6.42], [7.76, 6.77, 0.19]]}}, "density": {"method": "The volume that VASP's r²SCAN+rVV10 gave after the learned potential's quench.", "known_error": "It was 4% from the measured density (root mean square) in 45 oxide glasses and dense films.", "g_per_cm3": 6.48}, "thermal_conductivity": {"method": "Calculated by the harmonic theory of Allen and Feldman, in r²SCAN+rVV10 without spin, by our plane-wave PAW DFT code. That relaxed the cell's atoms again at its volume, to 0.003 eV/Å, and found its force constants by perturbation theory, at 500 eV and Γ. They were interpolated to 4×4×4 wavevectors, with the long-ranged forces of the Born charges. A mode's diffusivity sums its couplings to the others by the heat flux, and we gave that sum's delta function a Gaussian's standard deviation of 0.97 meV, which is four spacings of the lower half of the modes. The modes have Bose–Einstein statistics, and the structure is frozen at every temperature. Anharmonicity, the long free paths of sound waves, any electrons' heat and a film's interfaces are left out.", "known_error": "It usually reads low, and it failed its check on films. For about 55 bulk oxide glasses at room temperature, it gave a median 0.8 of the measured value, and 0.65 to 1.1 for eight in ten. About a quarter of those were measured as diffusivities, which we multiplied by our own heat capacities. For 19 oxide and nitride films the median was 0.8 too, but that range was 0.5 to 1.6, and it predicted the changes between one laboratory's films no better than assuming none. In–Zn and In–Ga–Zn oxides read 0.45 to 0.75, and no oxide of Hf or Zr could be checked. Other temperatures are nearly unchecked, and the cold values can be much lower still, as Si₃N₄'s was at 100 K.", "at_300_k_w_per_m_k": 0.824, "along_x_y_and_z_at_300_k_w_per_m_k": [0.829, 0.837, 0.805], "by_temperature_w_per_m_k": {"100 K": 0.476, "150 K": 0.617, "200 K": 0.714, "250 K": 0.779, "300 K": 0.824, "400 K": 0.878, "500 K": 0.907, "600 K": 0.924}}, "dielectric_response": {"method": "Perturbation theory in r²SCAN+rVV10 by our DFT code, on a shifted 2×2×2 mesh, with the ions' part from the harmonic modes at Γ. One soft mode can dominate that part in a cell.", "known_error": "These weren't themselves checked against measurements. In 356 oxide cells both constants were a median 2% above those of a method in VASP, whose static constant erred by about 25% against measured oxides. That one was 1.6 to 1.8 times too high for five of nine films with much La or Zr, and only 0.4 to 0.6 of the four highest measured constants, those of Nb₂O₅, SrTa₂O₆, LaLuO₃ and a bismuth borate.", "electronic_dielectric_constant": 4.44, "static_dielectric_constant": 14.4, "mean_born_charges_e": {"In": 3.31, "O": -2.12, "Sn": 3.86, "Zn": 2.14}}, "run_times": ["r²SCAN+rVV10 relaxation, perturbation theory with a field and Allen–Feldman sums in our DFT code (100 atoms): 512 s on 16 vCPUs (AMD EPYC)."]}